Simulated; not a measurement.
{"formula": "CsSnS3", "space_group": "P-1", "property": "large polarons", "method": {"name": "r²SCAN+rVV10, by Fröhlich's model and Feynman's solution of it, from the band masses, the Born charges and the vibrations at Γ, with the response to a field in r²SCAN", "program": "dft", "known_error": "In our tests on six simple semiconductors and halides, the electrons' coupling lay within 20% of the value that follows from measurements in five (listed by Devreese, arXiv:cond-mat/0004497) and was half of it in CuCl (whose measured phonon we took from memory), and holes, edges of d or f bands and compounds of Pb, Bi or Po weren't tested."}, "notes": ["Spin–orbit coupling is left out. Where an edge is made of the levels of Sn, other than s levels, it can change that carrier's mass severalfold, and the other values change with the mass.", "Masses are in electron masses, at the polar phonons' energy from each band edge, and α is the Fröhlich coupling. The model leaves out short-range forces, which can trap a carrier whatever its α.", "Here k is in the reciprocal vectors of the cell that is given.", "The remaining notes are on the crystal's structure and ground state.", "The gap in r²SCAN+rVV10 is typically 20 to 30% too narrow, by our tests."], "structure": {"cell": {"a": 6.794, "b": 7.002, "c": 7.706, "alpha": 94.4, "beta": 115.46, "gamma": 109.41}, "sites": [["Cs", "2i", 0.2342, 0.1845, 0.3703], ["Sn", "2i", 0.2242, 0.5166, 0.9259], ["S", "2i", 0.1695, 0.6109, 0.6066], ["S", "2i", 0.2217, 0.6971, 0.2066], ["S", "2i", 0.3386, 0.2235, 0.9463]], "relaxed_in": "r²SCAN+rVV10", "starting_structure": "a calculated one from the Materials Project"}, "values": {"electron_frohlich_coupling": 2.32, "electron_polaron_binding_meV": 57, "electron_polaron_mass_m_e": 1.4, "hole_frohlich_coupling": null, "hole_polaron_binding_meV": null, "hole_polaron_mass_m_e": null, "mean_longitudinal_polar_phonon_meV": 24}, "ground_state": {"method": "r²SCAN+rVV10", "program": "dft", "energy_above_hull_meV_per_atom": 0, "magnetic_order": "none"}, "notes_on_the_results": {"notes": ["ε∞ is 4.69 and ε₀ is 8.57, and 1/ε∞ − 1/ε₀, as a mean over directions, is 0.0959. The longitudinal polar modes that screen most lie between 8 and 44 meV. One mean stands for them only roughly.", "Electrons, at the zone-boundary point k = (0, 0.5, 0): the conductivity mass is 0.80, and α uses ⟨√m⟩² = 0.93. Summed over the polar modes, α is 2.32, and with a mean phonon of 24 meV the length √(ħ/2mω) is 13.1 Å. The polaron is bound by 57.4 meV, and its mass is 1.4. With the band's anisotropy, the coupling is taken to add to the polaron's mass as α = 2.79 would in a round band. By direction and band, the masses run from about 0.41 to 2.6 or more, so one mass stands for them only roughly.", "Holes, at the zone-boundary point k = (0.5, −0.5, 0): the conductivity mass is 2.4, and α uses ⟨√m⟩² = 3.2. Summed over the polar modes, α is 4.27, and with a mean phonon of 25 meV the length √(ħ/2mω) is 6.9 Å. The polaron is bound by 112 meV, and its mass is 11. With the band's anisotropy, the coupling is taken to add to the polaron's mass as α = 5.35 would in a round band. By direction and band, the masses run from about 1.2 to 25 or more, so one mass stands for them only roughly. None of these numbers for the holes counts as a value, since in r²SCAN+rVV10 another valley at the zone-boundary point k = (0, 0, 0.5), or a flat stretch of the band, lies within 0.05 eV of their edge, and the model leaves that out."]}, "run_times": {"this_property": ["r²SCAN+rVV10 finite-difference Γ-point phonons with their ground state (10 atoms, 48 k-points): 87 s on 16 vCPUs (AMD EPYC).", "r²SCAN DFPT permittivity and Born charges with their ground state (10 atoms, 48 k-points, further k-points of its own for the field's response): 22 s on 16 vCPUs (AMD EPYC).", "r²SCAN+rVV10 single point with band energies, 2 runs (10 atoms, 36 k-points, bands at 189 k-points): 12 to 13 s each on 16 vCPUs.", "r²SCAN+rVV10 single point with band energies, 3 runs (10 atoms, 36 k-points): from 10 s (bands at 8 k-points) to 15 s (bands at 7 k-points) on 4 vCPUs (AMD EPYC), summing to 39 s.", "Together these used 38 vCPU-minutes."]}}